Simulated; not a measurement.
{"formula": "Sr3CrV2O9", "space_group": "P-3m1", "property": "Bader charges", "method": {"name": "r²SCAN+U (U = 1 eV on Cr and 1 eV on V), with Bader's analysis of the density", "program": "our DFT code", "known_error": "In our tests on over 100 crystals, our DFT code's and VASP's mean charges of an element differed by 0.01 e in the median, and by about 0.3 e at most, in perchlorates, where our DFT code's match a calculation with all the electrons."}, "notes": ["A Bader charge is not an oxidation state: in a salt it's usually smaller, and in an alloy it also counts how the atoms share the space.", "Our own script averages the atoms' charges, and gives any maximum of the density on a bond between two like atoms of a non-metal or metalloid to those atoms.", "Electrons between the atoms, as in an electride, count as an atom's unless the density has a maximum there.", "The remaining notes are on the crystal's structure and ground state.", "r²SCAN+U can choose the wrong magnetic order, or give one to a crystal that really has none."], "caution": "The crystal's structure or ground state is in some doubt; see the notes after the results.", "values": {"mean_charges_e": {"Sr": 1.63, "Cr": 1.89, "V": 2.29, "O": -1.26}, "mean_basin_volumes_Å3": {"Sr": 14.9, "Cr": 7.3, "V": 6.3, "O": 11.7}}, "structure": {"cell": {"a": 5.429, "c": 6.656}, "sites": [["Sr", "1a", 0, 0, 0], ["Sr", "2d", "1/3", "2/3", 0.3328], ["Cr", "1b", 0, 0, 0.5], ["V", "2d", "1/3", "2/3", 0.8287], ["O", "3e", 0.5, 0, 0], ["O", "6i", 0.1698, 0.8302, 0.6716]], "relaxed_in": "r²SCAN+U (U = 1 eV on Cr and 1 eV on V)", "starting_structure": "a calculated one from the Alexandria database"}, "ground_state": {"method": "r²SCAN+U", "program": "our DFT code", "energy_above_hull_meV_per_atom": 40, "magnetic_order": "ferrimagnetic"}, "notes_on_the_results": {"notes": ["The remaining notes are on the crystal's structure and ground state.", "The crystal comes out as a metal with its U, which suits insulators: a U favours moments, and an order of charges or orbitals that would open a gap can be missed."]}, "run_times": {"this_property": ["Our DFT code, r²SCAN+U single point with Bader charges (15 atoms, 576 k-points, spin-polarised): 74 s on 16 vCPUs (AMD EPYC)."]}}